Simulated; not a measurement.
{"formula": "ZnZrNb2O8", "space_group": "P2", "property": "Seebeck coefficient against doping and temperature", "of": {"carriers": "holes"}, "method": {"name": "Boltzmann equation at a constant relaxation time, on r²SCAN's bands with spin–orbit coupling", "program": "The DFT code and BoltzTraP2 26.3.1", "known_error": "In our only tests with gaps over 1 eV in r²SCAN, on three oxides and TiCoSb, whose gaps reach 2.2 eV, it fell short of all 14 measured coefficients, typically by a third."}, "notes": ["BoltzTraP2 interpolated the bands from 352 k-points that symmetry leaves distinct, and misses further points near the edges by about 1 meV.", "Each mass is that of one parabolic band with as many holes and the same conductivity or Seebeck coefficient.", "The values without an axis are for grains of all orientations side by side. In so low a symmetry the axes are the conductivity's principal ones, which are found anew at each doping and temperature.", "While one sign of carrier conducts, the coefficient depends on how the relaxation time changes with energy, and not on its length. The second set of values has scattering in proportion to the density of states, which in doped crystals missed measurements by more, nearly always falling short, and sometimes had the wrong sign.", "Doping only moves the Fermi level in the static crystal's bands, which is crude at 10²¹ per cm³. Phonon drag and polarons are left out, and whether the crystal can be so doped or so heated isn't calculated.", "The remaining notes are on the crystal's structure and ground state.", "In a wide-gap oxide of Ti, V, Nb, Ta, Mo or W, the gap in r²SCAN is typically 0 to 15% below the measured edge of absorption, by our tests."], "caution": "Some of these results are doubtful; see the notes after them.", "structure": {"cell": {"a": 4.822, "b": 5.733, "c": 5.06, "beta": 91.12}, "sites": [["Zn", "1a", 0, 0, 0], ["Zr", "1b", 0, 0.3766, 0.5], ["Nb", "1c", 0.5, 0.5244, 0], ["Nb", "1d", 0.5, 0.8899, 0.5], ["O", "2e", 0.233, 0.0843, 0.3406], ["O", "2e", 0.2424, 0.3191, 0.838], ["O", "2e", 0.2771, 0.5901, 0.3168], ["O", "2e", 0.285, 0.8039, 0.8114]], "relaxed_in": "r²SCAN", "starting_structure": "a calculated one from the Materials Project"}, "values": {"net_doping_per_cm3": [1e+18, 1e+19, 1e+20, 1e+21], "seebeck_coefficient_microvolt_per_K": {"300 K": [713, 515, 319, 142], "600 K": [794, 596, 398, 204], "900 K": [834, 635, 437, 240]}, "seebeck_coefficient_with_scattering_by_density_of_states_microvolt_per_K": {"300 K": [654, 455, 260, 82], "600 K": [742, 544, 346, 157], "900 K": [792, 594, 396, 202]}, "seebeck_coefficient_by_axis_microvolt_per_K": {"best conducting": {"300 K": [718, 520, 323, 143], "600 K": [791, 593, 395, 200], "900 K": [825, 626, 428, 230]}, "second": {"300 K": [702, 503, 307, 129], "600 K": [783, 584, 387, 194], "900 K": [824, 626, 428, 232]}, "third": {"300 K": [744, 546, 351, 183], "600 K": [840, 642, 444, 248], "900 K": [881, 683, 485, 287]}}, "conductivity_over_relaxation_time_1e18_per_ohm_m_s": {"300 K": [0.0082, 0.082, 0.81, 7.2], "600 K": [0.0061, 0.061, 0.6, 5.6], "900 K": [0.0047, 0.047, 0.47, 4.4]}, "conductivity_over_relaxation_time_by_axis_1e18_per_ohm_m_s": {"best conducting": {"300 K": [0.012, 0.12, 1.2, 11], "600 K": [0.0088, 0.088, 0.87, 8.0], "900 K": [0.0066, 0.066, 0.65, 6.1]}, "second": {"300 K": [0.011, 0.11, 1.0, 8.8], "600 K": [0.0071, 0.071, 0.71, 6.4], "900 K": [0.0052, 0.052, 0.52, 4.8]}, "third": {"300 K": [0.0022, 0.022, 0.22, 2.3], "600 K": [0.0023, 0.023, 0.23, 2.3], "900 K": [0.0022, 0.022, 0.22, 2.2]}}, "fermi_level_below_the_valence_band_top_eV": {"300 K": [-0.15, -0.09, -0.03, 0.05], "600 K": [-0.37, -0.25, -0.13, 0.0], "900 K": [-0.6, -0.42, -0.24, -0.06]}, "conductivity_mass_in_electron_masses": {"300 K": [3.4, 3.4, 3.5, 3.9], "600 K": [4.6, 4.6, 4.7, 5.1], "900 K": [6.0, 6.0, 6.1, 6.4]}, "seebeck_mass_in_electron_masses": {"300 K": [5.5, 5.5, 5.5, 5.6], "600 K": [5.1, 5.1, 5.1, 5.0], "900 K": [4.6, 4.6, 4.6, 4.5]}, "highest_power_factor_over_relaxation_time_1e10_W_per_m_K2_s": {"300 K": 15, "600 K": 23, "900 K": 25}, "doping_at_that_power_factor_per_cm3": {"300 K": 9e+20, "600 K": 1e+21, "900 K": 1e+21}, "seebeck_coefficient_at_that_power_factor_microvolt_per_K": {"300 K": 146, "600 K": 204, "900 K": 240}, "gap_of_these_bands_eV": 3.76}, "ground_state": {"method": "r²SCAN", "program": "dft", "energy_above_hull_meV_per_atom": 17, "magnetic_order": "none"}, "notes_on_the_results": {"notes": ["The bands have a gap of 3.76 eV, against a gap of 3.77 eV without spin–orbit coupling.", "Within 0.3 eV of their top, the valence bands have maxima at a point near k = (0.3, 0, −0.35) (2 valleys, in one spin–orbit branch), at the zone-boundary point k = (0.5, 0, −0.5) (one valley, in one spin–orbit branch), at the zone-boundary point k = (0, 0.5, 0.5) (one valley, 0.10 eV lower), at a point near k = (0.31, 0, −0.07) (2 valleys, 0.24 eV lower) and further off at other points. Here k is in the reciprocal axes of the conventional cell. Valleys with a barrier of under 15 meV between them count as one. Where the coupling parts the spins, a valley that is named for a point may lie beside it.", "The highest power factor is sought among the dopings of 10¹⁷ to 10²¹ per cm³ that give the coefficient the carriers' own sign, and leave the Fermi level within 0.5 eV of the gap. At 600 and 900 K it is still rising at one of those limits."]}, "run_times": {"this_property": ["r²SCAN+SOC single point with band energies, 2 runs (12 atoms, 72 k-points): 20 s (bands at 93 k-points) and 46 s (bands at 299 k-points) on 16 vCPUs (AMD EPYC).", "BoltzTraP2, band interpolation and Boltzmann transport (12 atoms, 28 bands, 352 irreducible k-points): 11 s on 4 vCPUs (Intel Xeon).", "BoltzTraP2, band interpolation and search for valleys (12 atoms, 28 bands, 352 irreducible k-points): 4 s on 4 vCPUs (Intel Xeon).", "Together these used 19 vCPU-minutes."]}}